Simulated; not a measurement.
{"property": "capture of carriers at a defect's level", "host": "silicon", "formula": "Si", "space_group": "Fd-3m", "defect": "Au on a site of Si next to Te on a site of Si", "symbol": "Au_Si–Te_Si", "level": "(0/-1)", "series": ["Capture at the levels of Au_Si–Te_Si in silicon", "Capture at the (0/-1) level of Au_Si in silicon, alone and with a neighbouring defect", "Capture at the (0/-1) level of Te_Si in silicon, alone and with a neighbouring defect"], "method": "Every value is calculated by DFT, and not measured, in our plane-wave PAW DFT code. Each is under its method's name: the screened hybrid HSE06; DD-r²SCAN, which is r²SCAN with a share of 1/ε∞ = 0.089 of unscreened exact exchange; the middle-range hybrid HISS; or plain r²SCAN, whose gap is too narrow. The cell has 216 sites, on r²SCAN's lattice, with a shifted 2×2×2 k-mesh and smooth cutoffs centred on 330 eV (HSE06 and HISS) and 420 eV (DD-r²SCAN and r²SCAN). Each charge's start came from a search of many sites, shapes and spins in r²SCAN and HSE06, on an earlier build. HSE06 relaxed those starts. To find two states that a downhill path joins, one charge's structure is then given the other charge and relaxed. Each method relaxed both states at those spins, and followed each along the line through the minima, with closed shells kept unpolarised. Lower electronic states were searched for at both minima's structures, and not at the other points. The points take a looser SCF tolerance than the default, which moved a test's energy by under 0.2 meV. Where the carrier leaves its orbital on the defect, the difference of the two curves is extended as a straight line. Levels have Kumagai and Oba's correction (Phys. Rev. B 89, 195205), and count from that method's own band edges. Cross-sections follow Alkauskas, Yan and Van de Walle (Phys. Rev. B 90, 075202), on each method's anharmonic curves. All take HSE06's electron–phonon coupling with the bands within 26 meV of the edge, uncorrected for the cell's charge, and a point charge's Sommerfeld factor at HSE06's harmonic mean mass. That analysis is by our own code. There is no spin–orbit coupling, dispersion term, vibrational entropy or narrowing of the gap by vibrations.", "lab_check": {"result": "This kind missed most of the marks that were set before it was compared with measurements. Only its levels passed. The figures are HSE06's, mostly for Si, Ge and GaN, and no gate oxide or silicon nitride was checked.", "levels": "Passed in HSE06 and DD-r²SCAN, and missed in the other two. 55 of 57 were found, and missed by 0.13 eV on average (10% of the gap), and by up to 0.67. DD-r²SCAN's missed by 0.13, HISS's by 0.18 and r²SCAN's by 0.28. Differences within a host missed by 0.14 eV, which is 90% of their mean size, though those over 0.2 eV had the right sign in 93% of pairs. The only three in oxides (Ga₂O₃ and ZnO) were all about 0.4 eV too shallow (34 to 71% of their depth). HSE06's gaps of GaN and AlN are 8% too narrow, and the other hybrids' 5 to 16% too wide. Oxides' gaps may be further off.", "relaxation_energies": "Missed. 20 were too large by 0.17 eV on average (53% of the measured mean), as an offset and not a factor, and the other hybrids' were larger still. In GaN about 0.07 eV of that comes from how the measured ones are defined. Changes within a host were good to 28%, and those over 0.1 eV had the right sign in 96% of pairs. Ten phonon energies were 37% too low, largely as they leave out the ions beyond the cell.", "light": "Missed. All 16 energies were too low, by 0.45 eV on average (17%; DD-r²SCAN's missed by 12% and HISS's by 11%) and by up to 1.3 in ZnO, though changes over 0.2 eV within a host all had the right sign. Ten widths in GaN were within 11% on average, but their order was unreliable.", "cross_sections": "Missed badly. 30 of 44 got a value. The 16 that release under three times their relaxation energy were off by a median factor of 10, and by up to 10⁵. The other 14 were off by a median factor of about 6,000, and by up to 10¹⁰ or more, nearly all too low, as were all 7 at attractive centres.", "barriers": "Missed. The cross-sections' own had a value for only 11, which missed by 0.02 eV on average, or as much as their size. Of the 16 classical barriers on the curves, 8 were under 0.1 eV, and the rest were 0.12 to 2.3 eV. So a high barrier or a small cross-section here doesn't show that the real capture is slow."}, "known_error": "A random sample, of 69 levels of 25 defects, was repeated in HSE06 in a cell about twice as large, at one k-point. In gaps over 2 eV the levels moved by 0.3% of the gap on average, the relaxation energies by 1.5% of their mean and the barriers by 5% of theirs. In narrower gaps those were 1.3%, 7% and 27%, the last mostly in a few cases. Cross-sections typically moved under twofold, but at worst by over 10⁵ (in Ge). By the later, fuller set of those repeats, about one in nine distances between the minima, and one in seven Huang–Rhys factors, moved by 10% or more. Searching 26 crossings in all coordinates changed their barriers by about 20% of their mean, and lowered 5 by over 0.1 eV. In a small cell, VASP's HSE06 repeated 172 sums of the two relaxation energies to 0.3% of their mean in the wider gaps, and to 0.5% in the narrower. In one more it ended in another electronic state, and was 55% higher. A barrier that rests on an extended curve is rough. Searching 61 defects again, with three times the random moves, found a lower state at 7 of their 183 stable charges (4%).", "definitions": "Q is the mass-weighted distance along the straight line from the higher charge's minimum (x = 0) to the lower's (x = 1). A charge's relaxation energy is its energy at the other's structure above its own minimum. Its phonon energy is from the cell's curvature along Q about that minimum, and its Huang–Rhys factor counts the phonons in its relaxation. A barrier on the curves is the least classical energy at which the two states meet, with the carrier at its band's edge. Tunnelling or a crossing off the line can make a real activation energy far lower, and a repulsive centre's field adds to it. Marcus's is (released − λ)²/4λ, for the mean relaxation energy λ, where the two are within twofold. A capture is inverted if it releases more than the final charge's relaxation energy. Light's energies are vertical ones, between the level and that band's edge. They're given where they lie in the gap and both charges keep the carrier on the defect, and don't show that it glows. A width is at half height, for a Gaussian. It takes one vibration along the line for all those in the cell, and so is narrower than they would give wherever soft and stiff ones both take part. A cross-section is for direct capture by many phonons alone, into one final structure, and is the coefficient over √(3kT/m), with the density-of-states mass. It leaves out capture through excited or hydrogen-like states, other vibrations, Auger capture and light, so a real one can be far larger. The carrier is taken to be in its band, though many oxides trap holes by themselves. A host's atom between the sites, with an empty site beside it, has sometimes just swung aside by about 1 Å, with its bonds whole. A small v is a vacancy.", "notes_with_values_in_HSE06_unless_they_name_another_method": ["Some of these results are doubtful; see the notes after them."], "band_gap_eV": {"HSE06": 1.14, "DD-r²SCAN": 1.15, "HISS": 1.42, "r²SCAN": 0.77}, "level_above_valence_band_eV": {"HSE06": 0.92, "DD-r²SCAN": 0.92, "HISS": 1.12, "r²SCAN": 0.71}, "distance_between_the_minima_u½Å": {"HSE06": 2.36, "DD-r²SCAN": 2.27, "HISS": 2.29, "r²SCAN": 2.23}, "longest_move_of_an_atom_Å": {"HSE06": 0.11, "DD-r²SCAN": 0.11, "HISS": 0.11, "r²SCAN": 0.11}, "states": [{"charge": 0, "net_spin_μB": 1, "structure_in_HSE06": "One Au lies 0.37 Å from a 4-fold site of Si, with 3 Si at 2.35 to 2.40 Å and 1 Te at 2.75 Å. One Te lies on a 4-fold site of Si, with 3 Si at 2.57 Å and 1 Au at 2.75 Å. Those two atoms are 2.75 Å apart.", "relaxation_is_a_rough_one_from_an_extended_curve_in": "r²SCAN", "relaxation_energy_eV": {"HSE06": 0.15, "DD-r²SCAN": 0.14, "HISS": 0.17, "r²SCAN": 0.13}, "phonon_energy_meV": {"HSE06": 15, "DD-r²SCAN": 16, "HISS": 16, "r²SCAN": 15}, "Huang_Rhys_factor": {"HSE06": 9.9, "DD-r²SCAN": 9.3, "HISS": 10.0, "r²SCAN": 8.5}}, {"charge": -1, "net_spin_μB": 0, "structure_in_HSE06": "One Au lies 0.37 Å from a 4-fold site of Si, with 3 Si at 2.35 Å and 1 Te at 2.71 Å. One Te lies on a 4-fold site of Si, with 3 Si at 2.57 Å and 1 Au at 2.71 Å. Those two atoms are 2.71 Å apart.", "relaxation_energy_eV": {"HSE06": 0.14, "DD-r²SCAN": 0.13, "HISS": 0.15, "r²SCAN": 0.12}, "phonon_energy_meV": {"HSE06": 15, "DD-r²SCAN": 15, "HISS": 16, "r²SCAN": 14}, "Huang_Rhys_factor": {"HSE06": 9.5, "DD-r²SCAN": 8.9, "HISS": 9.6, "r²SCAN": 8.1}}], "electron_capture": {"reaction": "Au_Si–Te_Si(0) + e⁻ → Au_Si–Te_Si(-1)", "centre": "neutral", "energy_released_eV": {"HSE06": 0.22, "DD-r²SCAN": 0.23, "HISS": 0.3, "r²SCAN": 0.06}, "barrier_rests_on_an_extended_curve_in": "DD-r²SCAN", "barrier_on_the_curves_eV": {"HSE06": 0.02, "DD-r²SCAN": 0.02, "HISS": 0.05, "r²SCAN": 0.01}, "Marcus's_barrier_eV": {"HSE06": 0.01, "DD-r²SCAN": 0.02, "HISS": 0.03, "r²SCAN": 0.01}, "emitted_light_eV": {"HSE06": 0.08, "DD-r²SCAN": 0.1, "HISS": 0.15}, "its_width_at_0_K_eV": {"HISS": 0.11}, "absorbed_light_that_frees_the_carrier_eV": {"HSE06": 0.37, "DD-r²SCAN": 0.37, "HISS": 0.47}, "direct_multiphonon_cross_section_at_300_K_cm²": {"HSE06": 1.4e-15, "DD-r²SCAN": 1.4e-15, "HISS": 1.1e-15}, "its_range_among_the_hybrids_in_decades": 0.1, "in_HSE06": {"coupling_eV_per_u½Å": 0.021, "coupling_taken_at": "Au_Si–Te_Si(0)", "Sommerfeld_factor_at_300_K": 1.0, "coefficient_at_300_K_cm³_per_s": 3e-08, "cross_section_cm²": {"150 K": 1.6e-15, "450 K": 1.2e-15}, "its_activation_energy_near_300_K_eV": -0.01}}, "hole_capture": {"reaction": "Au_Si–Te_Si(-1) + h⁺ → Au_Si–Te_Si(0)", "centre": "attractive", "energy_released_eV": {"HSE06": 0.92, "DD-r²SCAN": 0.92, "HISS": 1.12, "r²SCAN": 0.71}, "barrier_rests_on_an_extended_curve_in": "HSE06, DD-r²SCAN, HISS and r²SCAN", "barrier_on_the_curves_eV": {"HSE06": 0.98, "DD-r²SCAN": 1.05, "HISS": 1.38, "r²SCAN": 0.72}, "Marcus's_barrier_eV": {"HSE06": 1.03, "DD-r²SCAN": 1.1, "HISS": 1.45, "r²SCAN": 0.72}, "emitted_light_eV": {"HSE06": 0.77, "DD-r²SCAN": 0.77, "HISS": 0.95}, "its_width_at_0_K_eV": {"HISS": 0.12}, "absorbed_light_that_frees_the_carrier_eV": {"HSE06": 1.06, "DD-r²SCAN": 1.05, "HISS": 1.27}, "doubts_on_the_cross_section": "In HSE06 the capture releases over three times its relaxation energy, where one vibration gives far too little, and other routes usually take over. An attractive centre often captures much faster through its hydrogen-like states.", "direct_multiphonon_cross_section_at_300_K_cm²": {"HSE06": "under 1e-24", "DD-r²SCAN": "under 1e-24", "HISS": "under 1e-24", "r²SCAN": 6.9e-23}, "in_HSE06": {"coupling_eV_per_u½Å": 0.009, "coupling_taken_at": "Au_Si–Te_Si(0)", "Sommerfeld_factor_at_300_K": 6.9}}, "agreement_between_methods": {"the_level_lies": {"in the gap's upper half": "HSE06, DD-r²SCAN, HISS and r²SCAN"}, "the_lower_barrier_on_the_curves_is": {"the electron's": "HSE06, DD-r²SCAN, HISS and r²SCAN"}, "the_electron's_capture_is": {"inverted": "HSE06, DD-r²SCAN and HISS", "not inverted": "r²SCAN"}, "the_hole's_capture_is": {"inverted": "HSE06, DD-r²SCAN, HISS and r²SCAN"}, "range_of_λ_among_the_hybrids_as_percent_of_its_mean": 14}, "atoms_in_HSE06": {"orbital_that_takes_the_carrier": "By Löwdin's projections at x = 0.5 and one k-point, which can make like atoms differ, it has 31% on Si3 (mostly p), 11% on Au1 (mostly d), 8% on Si2 (mostly p) and 8% on Si1 (mostly p), and 12% on the half of the atoms that is furthest from the defect.", "bonds_and_near_distances_that_change_most_Å_from_0_to_-1": ["Si3–Au1 2.396 → 2.345", "Au1–Te1 2.751 → 2.707", "Si7–Si2 2.352 → 2.322", "Si8–Si1 2.351 → 2.322", "Si9–Si3 2.348 → 2.322", "Si3–Si10 2.347 → 2.321"], "columns": "atom | place at x = 0, in Å from the defect's middle | move to x = 1, in Å | moments at x = 0 and 1, in μB", "nearest_atoms": ["Au1 | -0.77 -0.84 -0.77 | -0.05 0.09 -0.05 | 0.21 0.00", "Te1 | 0.77 0.84 0.77 | -0.03 -0.04 -0.03 | 0.02 0.00", "Si1 | -2.12 -1.92 0.82 | 0.11 -0.03 -0.02 | 0.06 0.00", "Si2 | 0.82 -1.92 -2.13 | -0.02 -0.03 0.11 | 0.06 0.00", "Si3 | -2.01 0.79 -2.01 | -0.01 0.08 -0.01 | 0.19 0.00", "Si4 | 2.26 2.32 -0.71 | -0.02 -0.01 0.01 | 0.00 0.00", "Si5 | -0.71 2.32 2.26 | 0.01 -0.01 -0.02 | 0.00 0.00", "Si6 | 2.25 -0.64 2.25 | -0.01 0.00 -0.01 | 0.01 0.00", "Si7 | 2.09 -3.25 -0.67 | 0.03 -0.04 0.01 | 0.04 0.00", "Si8 | -0.66 -3.25 2.09 | 0.01 -0.04 0.03 | 0.04 0.00", "Si9 | -3.33 2.14 -0.62 | -0.03 0.04 -0.03 | 0.03 0.00", "Si10 | -0.62 2.15 -3.33 | -0.03 0.04 -0.03 | 0.03 0.00"]}, "curves_in_HSE06": {"columns": "x | Q in u½Å | the cell's energy in eV above its own minimum, of Au_Si–Te_Si(0) | of Au_Si–Te_Si(-1). Brackets mark a point that the curve leaves out, as one charge's electrons are changing their state there or before it, and a dash one that wasn't obtained.", "points": ["-4.09 | -9.66 | 2.582 | (2.993)", "-2.98 | -7.03 | 1.391 | (1.837)", "-1.95 | -4.61 | 0.601 | (1.057)", "-0.95 | -2.25 | 0.143 | 0.503", "0.00 | 0.00 | 0.000 | 0.139", "0.25 | 0.59 | 0.010 | 0.079", "0.50 | 1.18 | 0.039 | 0.035", "0.75 | 1.77 | 0.086 | 0.009", "1.00 | 2.36 | (0.151) | 0.000", "1.99 | 4.71 | (0.234) | 0.145", "3.02 | 7.12 | – | 0.606", "4.05 | 9.56 | – | 1.400", "5.14 | 12.15 | – | 2.593"]}, "repeats": {"HSE06_in_64_sites_at_one_k_point": {"level_above_valence_band_eV": 1.03, "distance_u½Å": 1.97, "relaxation_energies_eV": [0.14, 0.13], "barriers_eV": {"electron": 0.0}, "sum_of_that_cell's_own_two_relaxation_energies_at_those_structures_eV": {"HSE06 in our DFT code": 0.273, "HSE06 in VASP 6.6.1, at 600 eV": 0.272, "the RPA on HSE06's orbitals, in our DFT code, for which one k-point is rough, above all in a narrow gap": 0.247}}, "HSE06_in_512_sites_at_one_k_point": {"level_above_valence_band_eV": 0.92, "distance_u½Å": 2.18, "relaxation_energies_eV": [0.15, 0.13], "barriers_eV": {"electron": 0.02}, "cross_sections_at_300_K_cm²": {"electron": 5.5e-17, "hole": "under 1e-24"}}}, "host_crystal": {"primitive_cell_Å": ["0.0000 2.7221 -2.7221", "-2.7221 -2.7221 0.0000", "0.0000 2.7221 2.7221"], "supercell_matrix": [[-3, -6, -3], [-3, 0, 3], [-3, 0, -3]], "nearest_image_Å": 16.3, "means_over_directions_in_HSE06": {"optical_permittivity": 11.22, "static_permittivity": 11.2}, "masses_of_one_band_and_valley_in_HSE06": {"electron": {"density_of_states": 0.32, "harmonic_mean": 0.26}, "hole": {"density_of_states": 0.57, "harmonic_mean": 0.22}}}, "notes_on_the_results": {"notes_with_values_in_HSE06_unless_they_name_another_method": ["In HSE06 and DD-r²SCAN the carrier changes its orbital on the defect between the minima. The curves keep to one orbital, so barriers beyond that change are less sure."]}, "run_times": ["HSE06 relaxation and search for lower electronic states in our DFT code, 3 runs (216 atoms): 35 to 42 s each on one H200.", "HSE06 in our DFT code: both charges' relaxations, the points of both curves, and the searches for lower electronic states, 3 runs (64 to 512 atoms): 116 to 655 s each on one H200.", "HSE06 relaxation of the perfect supercell, and band edges in the primitive cell, in our DFT code (216 atoms): 14 s on one H100.", "HSE06 electron–phonon couplings with the band edges in our DFT code, 2 runs (216 to 512 atoms): 168 to 889 s each on one H200.", "DD-r²SCAN in our DFT code: both charges' relaxations, the points of both curves, and the searches for lower electronic states (216 atoms): 773 s on one H200.", "DD-r²SCAN relaxation of the perfect supercell, and band edges in the primitive cell, in our DFT code (216 atoms): 18 s on one H100.", "HISS in our DFT code: both charges' relaxations, the points of both curves, and the searches for lower electronic states (216 atoms): 366 s on one H200.", "HISS relaxation of the perfect supercell, and band edges in the primitive cell, in our DFT code (216 atoms): 37 s on one H200.", "r²SCAN in our DFT code: both charges' relaxations, the points of both curves, and the searches for lower electronic states (216 atoms): 2,608 s on 32 vCPUs (AMD EPYC).", "r²SCAN relaxation of the perfect supercell, and band edges in the primitive cell, in our DFT code (216 atoms): 38 s on 32 vCPUs (AMD EPYC).", "HSE06 relaxation of the perfect supercell, and band edges in the primitive cell, in our DFT code, 2 runs (64 to 512 atoms): 10 to 18 s each on one H200.", "HSE06 search for the two states' crossing in all coordinates, in our DFT code, 2 runs (216 atoms): 778 to 3,233 s each on one H200.", "two points in the RPA on HSE06's orbitals in our DFT code, in the small cell, 2 runs (64 atoms): 162 to 223 s each on one H200."]}